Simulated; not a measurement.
{"formula": "KCeMnTe3", "space_group": "Cmcm", "property": "a calculation that gave no result", "of": {"calculation": "magnetocrystalline anisotropy", "settings": {"functional": "r2SCAN", "self-consistent": false}}, "method": {"name": "magnetocrystalline anisotropy, for the crystal as relaxed in r²SCAN+rVV10", "program": "dft"}, "notes": ["The remaining notes are on the crystal's structure and ground state.", "r²SCAN leaves the 4f electron of trivalent Ce at the Fermi level, which can make an insulator a metal. A partly filled 4f shell has several states in r²SCAN, and a calculation can end in one that is up to 0.1 eV per atom above the lowest.", "r²SCAN+rVV10 can choose the wrong magnetic order, or give one to a crystal that really has none."], "caution": "The crystal's structure or ground state is in some doubt; see the notes after the results.", "structure": {"cell": {"a": 4.538, "b": 15.238, "c": 12.098}, "sites": [["K", "4c", 0, 0.2508, 0.25], ["Ce", "4a", 0, 0, 0], ["Mn", "4c", 0, 0.5354, 0.25], ["Te", "4c", 0, 0.9297, 0.25], ["Te", "8f", 0, 0.3632, 0.5673]], "relaxed_in": "r²SCAN+rVV10", "starting_structure": "a calculated one from the Open Quantum Materials Database"}, "ground_state": {"method": "r²SCAN+rVV10", "program": "dft", "energy_above_hull_meV_per_atom": 11, "magnetic_order": "antiferromagnetic"}, "notes_on_the_results": {"notes": ["The anisotropy is not settled, since the spins' response to spin–orbit coupling comes out unstable. An unstable response may be the method's fault, or the calculated collinear order may be no minimum.", "The remaining notes are on the crystal's structure and ground state.", "Beside the open 4f shell of trivalent Ce, the gap in r²SCAN+rVV10 usually opens at the 4f levels, and one of this size was typically a third of HSE06's in our tests."]}, "run_times": {"this_calculation": ["r²SCAN single point with force-theorem magnetic anisotropy, stopped by an error, 3 runs (24 atoms, 24 k-points, spin-polarised): 17 to 26 min each on 16 vCPUs (Intel Xeon), summing to 61 min."]}}